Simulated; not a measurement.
{"formula": "C13H20O6S", "space_group": "P-1", "property": "relaxed structure and formation energy", "method": {"name": "r²SCAN+rVV10", "program": "dft", "known_error": "On molecular and organic crystals with hydrogen in our tests, none with a Hubbard U, it put 14 formation energies 0.1 eV per atom below their measured enthalpies, and made volumes 5% too small, on average. Its competing phases and elements may have used any of our builds. Put on one zero, their energies agreed within 0.13 meV per atom in nine of ten, but about one magnetic run in fifty ended in another state."}, "notes": ["The hull is built from a list of measured and predicted phases of these elements, in the same method. Most of those were relaxed by a learned potential and then loosely by DFT, which in a few left the potential's cell as it was.", "The formation energy leaves out zero-point energy, which matters with so much hydrogen.", "The cohesive energy is relative to free atoms, and not to free molecules.", "An organic compound can lie far above the hull and still keep, since its bonds change only over high barriers.", "The groups are judged by their atoms' distances, and leave out bonds to metals.", "A label such as C1 counts that element's sites, in the structure's order.", "The formation energy is relative to graphite, H₂ molecules, O₂ molecules and orthorhombic S₈.", "Our list of phases has no other structure of this formula, so none was compared.", "In a crystal of molecules, the gap in r²SCAN+rVV10 was typically 35 to 45% narrower than by G₀W₀ in our tests."], "structure": {"cell": {"a": 7.244, "b": 9.114, "c": 9.751, "alpha": 97.06, "beta": 97.04, "gamma": 95.84}, "sites": [["C", "2i", 0.0047, 0.1464, 0.3853], ["C", "2i", 0.0427, 0.6073, 0.7052], ["C", "2i", 0.0882, 0.2894, 0.0255], ["C", "2i", 0.1239, 0.7687, 0.7032], ["C", "2i", 0.1253, 0.1613, 0.9195], ["C", "2i", 0.1708, 0.4113, 0.2852], ["C", "2i", 0.2079, 0.182, 0.3607], ["C", "2i", 0.2242, 0.5752, 0.2819], ["C", "2i", 0.2234, 0.3071, 0.1609], ["C", "2i", 0.2702, 0.3469, 0.4086], ["C", "2i", 0.335, 0.0788, 0.4235], ["C", "2i", 0.4219, 0.3559, 0.1304], ["C", "2i", 0.4946, 0.2409, 0.0302], ["H", "2i", -0.0013, 0.1773, 0.4967], ["H", "2i", 0.0395, 0.973, 0.6393], ["H", "2i", 0.0563, 0.7329, 0.9562], ["H", "2i", 0.0231, 0.1465, 0.8251], ["H", "2i", 0.062, 0.5398, 0.6085], ["H", "2i", 0.1187, 0.5598, 0.79], ["H", "2i", 0.0985, 0.3935, 0.9809], ["H", "2i", 0.1255, 0.0568, 0.9634], ["H", "2i", 0.1507, 0.8289, 0.8087], ["H", "2i", 0.2255, 0.3855, 0.5081], ["H", "2i", 0.2602, 0.7697, 0.666], ["H", "2i", 0.2824, 0.7612, 0.3978], ["H", "2i", 0.3218, 0.0786, 0.5339], ["H", "2i", 0.3602, 0.9201, 0.2767], ["H", "2i", 0.3682, 0.7196, 0.9961], ["H", "2i", 0.4223, 0.3725, 0.4191], ["H", "2i", 0.4219, 0.4612, 0.0884], ["H", "2i", 0.4806, 0.1165, 0.4139], ["H", "2i", 0.5006, 0.1347, 0.0709], ["H", "2i", 0.5208, 0.3771, 0.2266], ["O", "2i", 0.2171, 0.6326, 0.1754], ["O", "2i", 0.2189, 0.1643, 0.2118], ["O", "2i", 0.2673, 0.6529, 0.4086], ["O", "2i", 0.2868, 0.9297, 0.3539], ["O", "2i", 0.3451, 0.3297, 0.7947], ["O", "2i", 0.404, 0.0657, 0.793], ["S", "2i", 0.3486, 0.2, 0.8667]], "relaxed_in": "r²SCAN+rVV10", "before_relaxation": {"source": "a measured one from the Crystallography Open Database", "space_group": "P-1", "cell": {"a": 7.474, "b": 9.178, "c": 9.989, "alpha": 97.01, "beta": 96.61, "gamma": 94.88}, "sites": [["C", "2i", 0.0137, 0.1492, 0.3826], ["C", "2i", 0.0362, 0.6051, 0.7056], ["C", "2i", 0.0918, 0.2917, 0.0299], ["C", "2i", 0.1137, 0.7646, 0.7007], ["C", "2i", 0.1298, 0.1663, 0.9248], ["C", "2i", 0.1704, 0.4118, 0.283], ["C", "2i", 0.2094, 0.1837, 0.3574], ["C", "2i", 0.2207, 0.5745, 0.2777], ["C", "2i", 0.2224, 0.3079, 0.1616], ["C", "2i", 0.2672, 0.3477, 0.4032], ["C", "2i", 0.336, 0.0823, 0.4185], ["C", "2i", 0.4154, 0.3526, 0.1305], ["C", "2i", 0.4848, 0.2379, 0.031], ["H", "2i", 0.0042, 0.1744, 0.4785], ["H", "2i", 0.0218, 0.9557, 0.6418], ["H", "2i", 0.031, 0.7264, 0.9493], ["H", "2i", 0.0379, 0.1556, 0.8464], ["H", "2i", 0.0582, 0.544, 0.624], ["H", "2i", 0.1002, 0.5688, 0.7829], ["H", "2i", 0.1009, 0.3835, 0.9912], ["H", "2i", 0.1244, 0.0745, 0.9637], ["H", "2i", 0.1399, 0.8155, 0.7928], ["H", "2i", 0.224, 0.3819, 0.4883], ["H", "2i", 0.2269, 0.7631, 0.6621], ["H", "2i", 0.2778, 0.7388, 0.3937], ["H", "2i", 0.3266, 0.086, 0.5149], ["H", "2i", 0.3703, 0.9122, 0.3047], ["H", "2i", 0.3936, 0.7276, 0.9837], ["H", "2i", 0.3975, 0.37, 0.4117], ["H", "2i", 0.4164, 0.4454, 0.0931], ["H", "2i", 0.4597, 0.1157, 0.4084], ["H", "2i", 0.4909, 0.1468, 0.0705], ["H", "2i", 0.4972, 0.3684, 0.2149], ["O", "2i", 0.2117, 0.6308, 0.1745], ["O", "2i", 0.2189, 0.166, 0.2115], ["O", "2i", 0.2669, 0.6504, 0.4001], ["O", "2i", 0.2932, 0.9337, 0.3538], ["O", "2i", 0.3447, 0.3331, 0.8071], ["O", "2i", 0.3968, 0.0706, 0.7982], ["S", "2i", 0.3455, 0.2025, 0.8731]]}}, "values": {"formation_energy_eV_per_atom": -0.394, "energy_above_hull_meV_per_atom": 151, "cohesive_energy_eV_per_atom": 4.57, "band_gap_eV": 5.22, "gap_is_direct": false, "least_direct_gap_eV": 5.23, "density_g_per_cm3": 1.61, "volume_Å3_per_atom": 7.87, "magnetic_order": "none", "covalent_groups_of_non_metals_per_formula_unit": {"C13H20O6S": 1}, "dimensions_of_bonding": 0, "is_polar": false, "nearest_neighbours_Å": {"H–O": 0.97, "C–H": 1.09, "C–O": 1.22, "O–S": 1.45, "C–C": 1.51}, "neighbours": {"C1, C2, C3, C4, C10 and C12": "2 H at 1.09 to 1.10 Å (106 to 108° apart) and 2 C at 1.52 to 1.55 Å (C–C–C 99 to 113°)", "C5 and C13": "2 H at 1.09 Å (110° apart), 1 C at 1.52 to 1.53 Å and 1 S at 1.77 to 1.78 Å (C–C–S 110 to 112°)", "C6": "4 C at 1.51 to 1.56 Å", "C7 and C9": "1 O at 1.45 Å and 3 C at 1.51 to 1.56 Å", "C8": "2 O at 1.22 and 1.33 Å (123° apart) and 1 C at 1.51 Å", "C11": "2 H at 1.09 Å (109° apart), 1 O at 1.43 Å and 1 C at 1.51 Å (O–C–C 111°)", "H1, H2, H3, H4, H5, H6, H7, H8, H9, H10, H11, H13, H15, H16, H17, H18, H19 and H20": "1 C at 1.09 to 1.10 Å", "H12": "1 O at 1.00 Å, facing 1 O at 1.64 Å (O–H···O 170°)", "H14": "1 O at 0.97 Å, facing 1 O at 1.91 Å (O–H···O 151°)", "O1": "1 C at 1.22 Å", "O2": "2 C at 1.45 Å (110° apart)", "O3 and O4": "1 H at 0.97 to 1.00 Å and 1 C at 1.33 to 1.43 Å", "O5 and O6": "1 S at 1.45 to 1.46 Å", "S": "2 O at 1.45 and 1.46 Å (117° apart) and 2 C at 1.77 and 1.78 Å"}, "lowest_mixture_of_other_formulas": [{"formula": "H2O", "space_group": "R-3", "share_of_atoms": 0.45, "formation_energy_eV_per_atom": -1.067, "structure_is_from": "the Materials Project"}, {"formula": "C", "share_of_atoms": 0.275}, {"formula": "CH4", "space_group": "I-43m", "share_of_atoms": 0.25, "formation_energy_eV_per_atom": -0.258, "structure_is_from": "the Materials Project"}, {"formula": "S", "share_of_atoms": 0.025}], "energy_above_that_mixture_meV_per_atom": 151}, "measured": ["Measured at 298 K: a = 7.474 Å, b = 9.178 Å, c = 9.989 Å, α = 97.01°, β = 96.61° and γ = 94.88° (Journal of the American Chemical Society, 2001; COD 4115817). The relaxed volume is 6.3% smaller. In the measured cell, the relaxed fractional coordinates put every atom but H within 0.13 Å of its measured place, and every H within 0.30 Å. A measured place of H is often rough, above all where it was found with X-rays, which hardly see H and put it too near the atom that it is bonded to."], "notes_on_the_results": {"notes": ["DFT reaches this structure both by itself and after a learned potential has taken the relaxation's first steps. No distortion of lower symmetry was looked for, except any that an order of spins or orbitals brings, so the crystal may be unstable against one.", "Its volume ends 6% smaller than in the measured structure from which it began. The calculation leaves out thermal and zero-point expansion.", "The strongest bonds, judged by their lengths, form separate C₁₃H₂₀O₆S groups, and the shortest contact between those is H–O at 1.64 Å. Between atoms other than H it is O–O at 2.64 Å.", "No moments survive from a start with parallel spins.", "The band gap is indirect, from a point near k = (0.33, −0.47, 0.13) to a point near k = (0.39, 0, −0.28). The least direct gap lies at a point near k = (0.39, 0.2, −0.48). Here k is in the reciprocal axes of the conventional cell."]}, "run_times": {"relaxation_and_ground_state": ["The learned potential PET-MAD, first guess at the structure, which DFT may not use (80 atoms): 43 s on 4 vCPUs (Intel Xeon).", "r²SCAN+rVV10 single point, 2 runs (80 atoms, 18 k-points, spin-polarised): 24 to 33 s each on 16 vCPUs (Intel Xeon).", "r²SCAN+rVV10 relaxation, 3 runs (80 atoms): from 23 s (12 k-points, 12 steps) to 51 s (18 k-points, 12 steps) on 16 vCPUs (Intel Xeon), summing to 2.1 min.", "r²SCAN+rVV10 single point with band energies, 2 runs (80 atoms, 18 k-points): 27 s (bands at 45 k-points) and 49 s (bands at 96 k-points) on 16 vCPUs (Intel Xeon).", "Together these used 71 vCPU-minutes."]}}